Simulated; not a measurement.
{"formula": "Pb3CrO6", "space_group": "Cmc2_1", "property": "orbital make-up of the electronic states", "method": {"name": "r²SCAN+rVV10, with Löwdin's projections of the states", "program": "our DFT code", "known_error": "In our tests on 61 crystals, our DFT code and VASP agreed within 0.05 eV on a centre and 1 point on a share nine times in ten, but another choice of orbitals often changes a share by 10 to 60% of itself, and typically moves a centre by 0.1 eV, or by 0.3 for an early metal's d and 0.7 for a metal's p."}, "notes": ["Our DFT code projects the states on free atoms' orbitals, made orthogonal by Löwdin's method, and our own script averages over energy, so counts and shares are approximate.", "A shell's centre is the mean energy of the middle 80% of its filled states, over all its element's atoms, and its marks are the means around their 10% and 90% points. Its count includes its share of the bonds, so a formally empty shell has one too.", "What a shell has below the lowest energy that is counted, as in the 2s bands of N, O and F, is left out, so its count can be short.", "Energies are from the valence-band top, and states are counted down to −12 eV, or −17 for Pb 6s. A shell may have gaps between its marks, so its centre is a mean and needn't be a level. Weight in a distant band can pull a mark far out, and the centre too.", "The shares of the highest filled and the lowest empty state are means over any states that are degenerate with them. Those within 0.3 eV can differ, since a flatter band nearby can outweigh that state.", "The rest of the states lies in shells that aren't named, such as most elements' outer s, or in no orbital, as between the atoms. Most metals' empty p shells aren't projected on, so their neighbours' counts and shares take in part of that weight.", "These states are calculated without spin–orbit coupling, which would split Pb 6p.", "The remaining notes are on the crystal's structure and ground state.", "The gap in r²SCAN+rVV10 is typically 20 to 30% too narrow, by our tests."], "structure": {"cell": {"a": 9.213, "b": 12.202, "c": 6.003}, "sites": [["Pb", "4a", 0, 0.1005, 0], ["Pb", "8b", 0.2045, 0.4067, 0.0163], ["Cr", "4a", 0, 0.304, 0.5549], ["O", "4a", 0, 0.2845, 0.2879], ["O", "4a", 0, 0.4366, 0.6155], ["O", "8b", 0.1452, 0.2465, 0.6673], ["O", "8b", 0.1578, 0.0058, 0.2589]], "relaxed_in": "r²SCAN+rVV10", "starting_structure": "a calculated one from the Alexandria database"}, "values": {"filled_shells": {"Pb 6s": {"electrons_per_atom": 1.8, "centre_eV": -5.63, "lower_mark_eV": -7.6, "upper_mark_eV": -0.5}, "Pb 6p": {"electrons_per_atom": 1.0, "centre_eV": -2.93, "lower_mark_eV": -5.5, "upper_mark_eV": -0.6}, "Cr 3d": {"electrons_per_atom": 3.9, "centre_eV": -4.91, "lower_mark_eV": -5.9, "upper_mark_eV": -3.1}, "O 2p": {"electrons_per_atom": 4.8, "centre_eV": -3.12, "lower_mark_eV": -5.6, "upper_mark_eV": -1.0}}, "shares_within_0.3_eV_of_the_valence_band_top_percent": {"O 2p": 63, "Pb 6s": 23, "Pb 6p": 9, "Cr 3d": 3, "the rest": 2}, "shares_within_0.3_eV_of_the_conduction_band_bottom_percent": {"Cr 3d": 53, "O 2p": 33, "Pb 6p": 9, "Pb 6s": 1, "the rest": 4}, "shares_of_the_highest_filled_state_percent": {"O 2p": 65, "Pb 6s": 25, "Pb 6p": 6, "Cr 3d": 1, "the rest": 2}, "shares_of_the_lowest_empty_state_percent": {"Cr 3d": 55, "O 2p": 27, "Pb 6p": 14, "the rest": 4}}, "ground_state": {"method": "r²SCAN+rVV10", "program": "our DFT code", "energy_above_hull_meV_per_atom": 23, "magnetic_order": "none"}, "run_times": {"this_property": ["Our DFT code, r²SCAN+rVV10 single point with density of states (20 atoms, 4×4×4 k-mesh, 576-point k-mesh for the density of states): 91 s on 16 vCPUs (Intel Xeon)."]}}